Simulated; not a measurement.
{"formula": "KTlPaCl6", "space_group": "P-31c", "property": "magnetic ground state among collinear orders", "method": {"name": "r²SCAN+rVV10", "program": "dft", "known_error": "On compounds of Ce, Yb and the actinides in our tests, it told rightly whether a magnet has a net moment or is an antiferromagnet in 29 of 41, and gave moments to 30 of 43 that have no magnetic order. Its competing phases and elements may have used any of our builds. Put on one zero, their energies agreed within 0.13 meV per atom in nine of ten, but about one magnetic run in fifty ended in another state."}, "notes": ["The moments are spins alone, and a site's is that within a sphere whose radius is about 0.4 of its atom's shortest bond.", "The values with spin–orbit coupling rest on a further run, with no atom moved and the spins started along c. All the others leave it out.", "Few compounds of Pa have been made, so a missing competing phase is likelier than usual.", "A partly filled 5f shell has several states in r²SCAN, and a calculation can end in one that is up to 0.1 eV per atom above the lowest, with another gap and another ranking of the magnetic orders.", "The moments on protactinium are the spins alone, without the orbital moment, which opposes the spin and is usually as large or larger. The real moments on protactinium, and their order, may be quite different, or they may vanish.", "r²SCAN puts the filled 5f levels of protactinium too high and the empty ones too low, so the real gap may be much wider than r²SCAN's, as it was by 1.5 to 2 eV in our tests of three dioxides.", "With spin–orbit coupling a gap in r²SCAN+rVV10 is usually too narrow, so it needn't be nearer the real one than the gap without."], "caution": "Some of these results are doubtful; see the notes after them.", "values": {"magnetic_order": "ferromagnetic", "kind_of_order_is_decided_in_this_method": false, "net_moment_μB_per_formula_unit": 1.0, "magnetisation_T": 0.038, "site_moments_μB": {"Pa": 0.93}, "with_spin_orbit": {"sizes_of_spin_moments_μB": {"Pa": 0.86}, "net_spin_moment_μB_per_formula_unit": 0.93}, "without_it_on_the_same_k_points": {"sizes_of_spin_moments_μB": {"Pa": 0.93}, "net_spin_moment_μB_per_formula_unit": 1.0}}, "structure": {"cell": {"a": 7.682, "c": 11.959}, "sites": [["K", "2c", "1/3", "2/3", 0.25], ["Tl", "2b", 0, 0, 0], ["Pa", "2d", "2/3", "1/3", 0.25], ["Cl", "12i", 0.0448, 0.3843, 0.6252]], "relaxed_in": "r²SCAN+rVV10", "starting_structure": "a calculated one from the Alexandria database"}, "ground_state": {"method": "r²SCAN+rVV10", "program": "dft", "energy_above_hull_meV_per_atom": 33}, "notes_on_the_results": {"notes": ["The magnetic order is undecided, since the lowest states are too close to rank with confidence. One of them has opposed spins and no net moment, and the values are for another. The spins lie 7.4 Å or more apart and hardly couple, so they would be paramagnetic at all but the lowest temperatures.", "This is the lowest state found from six collinear starts. With the full k-points, and relaxed only where that promised a gain, the best other state, in which the share of Pa–Pa pairs that are opposed is all at 7.44 Å, lies within 0.1 meV per Pa of it."]}}